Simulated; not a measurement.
{"formula": "Tl", "space_group": "Im-3m", "property": "surface energy and work function", "of": {"face": "(1 0 0)", "termination": "half a plane of Tl, with Tl at 1.96 Å beneath it as cut"}, "method": {"name": "r²SCAN on a slab", "program": "dft", "known_error": "In our r²SCAN tests, work functions were 0.2 eV too low on average and up to 0.7 (37 faces of 16 crystals), and five elements' mean surface energies within 21% of measurement; compounds' are untested."}, "notes": ["The surface stress is rough: in our test on one face of a metal, it went from 0.8 to 1.9 N/m with the mesh and the thickness.", "The cut leaves half of one plane on each side, and a face that ends in a whole plane can have very different values.", "The cut breaks 26.0 Tl–Tl (3.39 Å) bonds per nm², for the two new faces together.", "The slab is bare and stoichiometric. A learned potential (PET-OMat) chose its cut and starting positions, from which r²SCAN relaxed it. A reconstruction may have been missed, and no other thickness was tried.", "The values leave out spin–orbit coupling."], "caution": "Some of these results are doubtful; see the notes after them.", "structure": {"cell": {"a": 3.919}, "sites": [["Tl", "2a", 0, 0, 0]], "relaxed_in": "r²SCAN", "starting_structure": "a calculated one from the Materials Project", "slab": {"atoms": 16, "thickness_A": 15.7, "surface_cell": {"a": 3.92, "b": 7.84, "gamma": 90.0}}}, "values": {"surface_energy_J_per_m2": 0.4, "work_function_eV": 3.53, "tensile_surface_stress_averaged_over_directions_N_per_m": 0.5, "outer_atoms_move_out_from_slab_middle_A": {"Tl": -0.42}}, "measured": ["Measured on Tl (phase not stated): mean surface energy 0.562 J/m² (525 to 559 K).", "Measured on Tl (phase not stated): mean surface energy 0.56 J/m² (553 K).", "Measured on Tl (β, Im-3m): work function 3.78 eV (polycrystal, 533 K, photoemission)."], "ground_state": {"method": "r²SCAN", "program": "dft", "energy_above_hull_meV_per_atom": 5, "magnetic_order": "none"}, "notes_on_the_results": {"notes": ["The atoms of so soft a crystal can stay where the learned potential left them, with forces under the limit, so the outer atoms' moves are unsure.", "Another cut of this face gives 0.36 J/m².", "The remaining notes are on the crystal's structure and ground state.", "r²SCAN puts another form of this element lower, and its energy above the hull is measured from that."]}, "run_times": {"this_property": ["The learned potential PET-OMat, first guess at the structure, which DFT may not use (1 atom): 11 s on 4 vCPUs (AMD EPYC).", "The learned potential PET-OMat, screening and relaxations of candidate slabs, 3 runs (at most 112 atoms): from 18 s (1 face) to 34 s (7 faces) on 16 vCPUs, summing to 71 s.", "r²SCAN relaxation in a fixed cell, 2 runs (cell with vacuum): 11 s (6 atoms, 121 k-points, 3 steps) and 12 s (8 atoms, 100 k-points, 4 steps) on 4 vCPUs (Intel Xeon).", "r²SCAN relaxation in a fixed cell, 3 runs (cell with vacuum): from 18 s (16 atoms, 50 k-points, 5 steps) to 86 s (20 atoms, 44 k-points, 12 steps) on 16 vCPUs, summing to 2.1 min.", "r²SCAN single point, 6 runs: from 13 s (1 atom, 6,144 k-points) to 45 s (1 atom, 6,560 k-points) on 4 vCPUs (Intel Xeon), summing to 2.5 min.", "r²SCAN single point, 4 runs: from 8 s (10 atoms, 160 k-points, cell with vacuum) to 22 s (16 atoms, 98 k-points, cell with vacuum) on 16 vCPUs, summing to 57 s.", "Together these used 80 vCPU-minutes.", "These runs were for 5 cuts of its faces together."]}}